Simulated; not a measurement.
{"formula": "NiPtO4", "space_group": "Cmmm", "property": "orbital make-up of the electronic states", "method": {"name": "r²SCAN+U (U = 2.4 eV on Ni), with Löwdin's projections of the states", "program": "our DFT code", "known_error": "In our tests on eleven compounds of Cr to Ni, VASP's U, which acts on other orbitals than our DFT code's, gave the d states 1 to 9 points more of the valence edge, in one made the lowest empty state another band's, and moved the d states' centre up by up to 0.4 eV and the anion's p down by up to 0.6 in the five where those were compared, while another choice of orbitals often changes a share by 10 to 60% of itself."}, "notes": ["Our DFT code projects the states on free atoms' orbitals, made orthogonal by Löwdin's method, and our own script averages over energy, so counts and shares are approximate.", "A shell's centre is the mean energy of the middle 80% of its filled states, over all its element's atoms, and its marks are the means around their 10% and 90% points. Its count includes its share of the bonds, so a formally empty shell has one too.", "What a shell has below the lowest energy that is counted, as in the 2s bands of N, O and F, is left out, so its count can be short.", "Energies are from the Fermi level, and states are counted down to −12 eV. A shell may have gaps between its marks, so its centre is a mean and needn't be a level. Weight in a distant band can pull a mark far out, and the centre too.", "The U lowers the filled states of the shell that it acts on and raises the empty ones, so these figures depend on its size.", "Densities of states are of both spins, and are converged to about 5%, except beside narrow peaks and in dips. Those at the Fermi level are averaged over about 0.1 eV, so beside a steep edge they take in its tail.", "The rest of the states lies in shells that aren't named, such as most elements' outer s, or in no orbital, as between the atoms. Most metals' empty p shells aren't projected on, so their neighbours' counts and shares take in part of that weight.", "These states are calculated without spin–orbit coupling, which would split Pt 5d.", "The remaining notes are on the crystal's structure and ground state.", "The magnetic orders were compared without spin–orbit coupling, which is strong on Pt, and can change which is lowest.", "r²SCAN+U can choose the wrong magnetic order, or give one to a crystal that really has none."], "caution": "The crystal's structure or ground state is in some doubt; see the notes after the results.", "structure": {"cell": {"a": 6.255, "b": 6.547, "c": 3.062}, "sites": [["Ni", "2a", 0, 0, 0], ["Pt", "2c", 0.5, 0, 0.5], ["O", "4h", 0.1945, 0, 0.5], ["O", "4i", 0, 0.31, 0]], "relaxed_in": "r²SCAN+U (U = 2.4 eV on Ni)", "starting_structure": "a calculated one from the Open Quantum Materials Database"}, "values": {"filled_shells": {"Ni 3d": {"electrons_per_atom": 8.1, "centre_eV": -3.22, "lower_mark_eV": -5.9, "upper_mark_eV": -1.2}, "Pt 5d": {"electrons_per_atom": 7.2, "centre_eV": -4.95, "lower_mark_eV": -7.7, "upper_mark_eV": -1.2}, "O 2p": {"electrons_per_atom": 4.9, "centre_eV": -3.63, "lower_mark_eV": -7.2, "upper_mark_eV": -0.8}}, "states_at_the_fermi_level_per_eV_per_atom": 0.11, "mean_states_per_eV_per_atom_in_ranges_from_the_fermi_level": {"−1.5 to 0 eV": 0.72, "−0.3 to 0 eV": 0.41, "0 to 0.3 eV": 0.17, "0 to 1.5 eV": 0.22}, "shares_at_the_fermi_level_percent": {"O 2p": 62, "Pt 5d": 25, "Ni 3d": 10, "the rest": 3}, "states_at_the_fermi_level_per_eV_per_atom_of_its_element": {"Ni 3d": 0.068, "Pt 5d": 0.17, "O 2p": 0.1}}, "ground_state": {"method": "r²SCAN+U", "program": "our DFT code", "energy_above_hull_meV_per_atom": 41, "magnetic_order": "antiferromagnetic", "kind_of_order_is_decided_in_this_method": false}, "notes_on_the_results": {"notes": ["Within 1.5 eV of the Fermi level the density of states, per eV and atom and averaged over about 0.1 eV, is highest (1.01) at −1.10 eV. Within 1.5 eV of the Fermi level it is lowest (0.000) at +1.40 eV.", "The remaining notes are on the crystal's structure and ground state.", "The crystal's relaxation began in space group P2/m with 6 atoms in the primitive cell, and ended within 0.03 Å of the higher symmetry of space group Cmmm.", "The magnetic order is undecided, since the lowest states are too close to rank with confidence.", "In its magnetic order, a distortion shifts atoms by up to 0.04 Å, which is averaged out in the structure that is given.", "The electrons with a U may settle in several states, and this is the lowest that a search found in this cell.", "The crystal comes out as a metal with its U, which suits insulators: a U favours moments, and an order of charges or orbitals that would open a gap can be missed.", "Spin–orbit coupling takes the ground state's density of states at the Fermi level from 0.11 to 0.14 per eV per atom."]}, "run_times": {"this_property": ["Our DFT code, r²SCAN+U single point with density of states (24 atoms, 216 k-points, 1,260-point k-mesh for the density of states, spin-polarised): 6.7 min on 16 vCPUs (AMD EPYC)."]}}